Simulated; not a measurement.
{"formula": "BaLa2CuO5", "space_group": "I4cm", "property": "electric field gradients and quadrupole couplings", "method": {"name": "r²SCAN+U (U = 3 eV on Cu)", "program": "dft", "known_error": "In our tests on 74 crystals, none a known magnet or with a U, 83 quadrupole couplings lay typically 10% from the measured ones, but small ones can be far off, and in four salts with nearly degenerate d orbitals Fe's Mössbauer splittings were mostly 1.6 to 3 times too large."}, "notes": ["The gradients are for atoms at rest. Vzz is the tensor's principal value of largest size. A coupling is the size of eQVzz/h, for the isotope's tabulated quadrupole moment Q (Stone, IAEA, INDC(NDS)-0833, 2021). A site's number counts its element's sites in the structure's order.", "The gradients are those of the magnetic state, whose order, uneven filling of the orbitals or slight distortion can give a site a gradient or an asymmetry that the structure's symmetry forbids. Where it makes a site's atoms differ, the largest is given. An NQR line leaves out the hyperfine field of that order, which would split it.", "The remaining notes are on the crystal's structure and ground state.", "In our tests on ten oxides and oxychlorides of divalent Cu, the gap in r²SCAN with a U missed measured ones by 0.4 eV on average, and was from 1.0 too narrow to 0.4 too wide.", "r²SCAN+U can choose the wrong magnetic order, or give one to a crystal that really has none.", "With a U, an order of the d orbitals can distort a crystal far more than it really does."], "caution": "The crystal's structure or ground state is in some doubt; see the notes after the results.", "values": {"sites": {"Ba": {"Vzz_1e21_V_per_m2": -5.9, "asymmetry": 0.0, "isotope": "137Ba", "quadrupole_coupling_size_MHz": 33.7, "highest_NQR_line_MHz": 16.8}, "La": {"Vzz_1e21_V_per_m2": 8.47, "asymmetry": 0.26, "isotope": "139La", "quadrupole_coupling_size_MHz": 42.2, "highest_NQR_line_MHz": 8.98}, "Cu": {"Vzz_1e21_V_per_m2": -20.5, "asymmetry": 0.51, "Vzz_axis": "at right angles to c", "isotope": "63Cu", "quadrupole_coupling_size_MHz": 109, "highest_NQR_line_MHz": 56.7}, "O1": {"Vzz_1e21_V_per_m2": 0.24, "asymmetry": 0.0, "isotope": "17O", "quadrupole_coupling_size_MHz": 0.151, "highest_NQR_line_MHz": 0.045}, "O2": {"Vzz_1e21_V_per_m2": 5.31, "asymmetry": 0.11, "isotope": "17O", "quadrupole_coupling_size_MHz": 3.29, "highest_NQR_line_MHz": 0.984}, "O3": {"Vzz_1e21_V_per_m2": -2.1, "asymmetry": 0.47, "isotope": "17O", "quadrupole_coupling_size_MHz": 1.3, "highest_NQR_line_MHz": 0.376}}}, "structure": {"cell": {"a": 6.879, "c": 11.658}, "sites": [["Ba", "4a", 0, 0, 0], ["La", "8c", 0.1738, 0.6738, 0.2488], ["Cu", "4b", 0.5, 0, 0.4948], ["O", "4a", 0, 0, 0.2502], ["O", "8c", 0.1416, 0.6416, 0.8831], ["O", "8c", 0.1434, 0.6434, 0.6192]], "relaxed_in": "r²SCAN+U (U = 3 eV on Cu)", "starting_structure": "a calculated one from the Alexandria database"}, "ground_state": {"method": "r²SCAN+U", "program": "dft", "energy_above_hull_meV_per_atom": 50, "magnetic_order": "ferromagnetic", "kind_of_order_is_decided_in_this_method": false}, "notes_on_the_results": {"notes": ["By Löwdin's projections, Cu's d orbitals hold 9.30 electrons, and dxy + dx²−y² − (dxz + dyz)/2 − dz² is −0.60, with z along the axis of Vzz. These counts move charge from anions to cations, so they compare only between sites with like neighbours, and to about 0.03 electron. A positive imbalance makes Vzz more positive, but uneven p orbitals, which aren't counted, often outweigh it.", "The remaining notes are on the crystal's structure and ground state.", "The crystal's relaxation began in space group I4/mcm with 18 atoms in the primitive cell, and didn't keep that symmetry.", "The crystal lies 50 meV per atom above another structure of this formula, one from our own calculations in space group P4/mbm.", "The magnetic order is undecided, since the lowest states are too close to rank with confidence.", "The gap depends on the order: in r²SCAN+U and on the same k-points, another state, with opposed spins and no net moment, has a gap that is 0.08 eV wider.", "The electrons with a U may settle in several states, and this is the lowest that a search found in this cell."]}, "run_times": {"this_property": ["r²SCAN+U single point with electric field gradients (18 atoms, 128 k-points, spin-polarised): 88 s on 4 vCPUs (AMD EPYC).", "r²SCAN+U single point (18 atoms, 128 k-points, spin-polarised): 1.7 min on 4 vCPUs (AMD EPYC).", "Together these used 13 vCPU-minutes."]}}